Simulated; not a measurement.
{"material": "amorphous SiO₂/largely crystalline HfO₂ with an oxide layer of 75% Ta and 25% Ba", "family": "dipole layers between amorphous silica and largely crystalline hafnia", "design": {"dopant": "Ta", "codopant": "Ba", "share": 25}, "added_cations_1e14_per_cm2": {"Ba": 1.81, "Ta": 5.44}, "method": "Learned potentials made this structure. NEP89 quenched the two films, and PET-MAD relaxed them, and then, with every mass set to 25 u, melted the middle of the stack at 5000 K, held it at 3200 K for 4.5 ps, cooled it to 1400 K in 9 ps and then to 100 K, and relaxed it. r²SCAN at 500 eV (PAW, Γ point, dipole correction) then relaxed it for up to 12 steps, towards 0.12 eV/Å. Atoms tagged 0 stayed where the potentials put them, and those tagged 2 moved as one body. The undoped stacks' and crystalline oxides' values were calculated beforehand in the DFT code, with the same PAW files. A threshold shift is the vacuum step of a blank, which is the same stack with a layer of HfO₂, less this stack's.", "check_against_measurements": "This method missed its check: for six elements, differences between mean shifts were 0.32 V off, where 0.25 was allowed and predicting no change gives 0.44. That supports a large change's direction, and not its size. The other quantities are unchecked. No measured shift was compared for Ba.", "limits": "There is no silicon channel, gate metal or fixed charge, and the layer was put at the interface by hand. The potentials have no explicit long-range electrostatics. PET-MAD's energies favour large dipoles more than r²SCAN's do, so it probably exaggerates differences between layers. The slab's free faces can set its gap. The melt's height is fixed by an assumed volume for each oxide, which the added thickness mostly repeats.", "note": "This is one small glass. Its step scatters from glass to glass by 0.6 to 1.2 V, depending on the layer, so only the mean of many is a prediction. A state's shares are as the DFT code divides it among the atoms, and another division would give other shares.", "zero_of_the_shifts": "The blank only adds HfO₂ to HfO₂, which should shift nothing, yet its vacuum step lies 0.26 ± 0.05 V from that of the stack with no layer, for an unknown cause. So the zero of these shifts is unsure by about that much, and those from the blank were mostly more negative than the measured ones.", "threshold_shift_of_all_cells_V": {"mean": -0.51, "standard_error": 0.082, "cells": 127, "mean_from_the_stack_with_no_layer": -0.246}, "r2SCAN": {"vacuum_step_hafnia_less_silica_eV": -0.65, "slab_gap_eV": 3.472, "highest_filled_state_shares": {"Si": 0.0, "O": 0.96, "Hf": 0.04, "Ba": 0.0, "Ta": 0.0}, "lowest_empty_state_shares": {"Si": 0.01, "O": 0.36, "Hf": 0.11, "Ba": 0.01, "Ta": 0.52}, "threshold_shift_V": -0.876, "largest_force_left_eV_per_angstrom": 0.118, "dopants": {"Ba": {"effective_coordination_number": 6.05, "oxygen_bond_angstrom": 2.8, "share_of_its_oxygens_on_Si": 0.31, "share_of_its_oxygens_on_Hf": 0.46}, "Ta": {"effective_coordination_number": 5.19, "oxygen_bond_angstrom": 1.952, "share_of_its_oxygens_on_Si": 0.29, "share_of_its_oxygens_on_Hf": 0.57}}, "Si_O_Si_bridges": 44, "oxygens_on_one_Si": 8, "O_O_bonds": 0}, "structure_from_the_learned_potentials": {"cell_angstrom": [10.5, 10.5, 30.0], "elements": "Si Si O O Si O Si O Si Si O O O O O O Si O O Si O O Si O O O O O Si O O O O Si O O Si Si O O Si O Si Si O O Si Si O O O O O O Si O O O O O O O Si O O Si O Si Si O O Si O O O Hf Hf O Hf Hf O Hf Hf O O O O O O Hf O O O O O O O O O Hf Hf O O O Hf Hf O O O Hf O O O O Hf O Hf O O Hf Hf O Hf Hf Hf Hf O O O O O Hf O Hf O O O O O Hf O O O Hf O Ba O Ta O O O O O Ta Ta O O O Ba O O Ta O O Ta Ta O O O", "tags": "1010111100011110001000011011000000011001111000111010100111000110000100011122122211121221221112212221211211121222212111221211212111222211212111221111111111111111111111111", "positions_angstrom": [[0.764, 3.43, 15.163], [3.743, 7.962, 6.243], [10.198, 8.917, 12.932], [6.683, 7.696, 8.138], [8.826, 8.718, 12.094], [1.22, 7.834, 9.576], [5.971, 9.543, 12.106], [2.726, 5.647, 9.298], [7.82, 4.75, 7.296], [2.595, 2.684, 7.572], [5.491, 1.182, 6.409], [2.044, 10.46, 12.451], [6.316, 5.43, 12.904], [7.128, 1.66, 14.056], [5.878, 9.811, 10.507], [7.615, 5.301, 8.814], [2.109, 6.927, 8.552], [10.08, 1.79, 8.409], [6.259, 6.681, 10.564], [6.416, 6.373, 9.022], [4.412, 10.348, 8.371], [3.906, 3.559, 7.892], [4.159, 0.345, 6.835], [7.568, 9.729, 12.46], [5.664, 7.993, 12.608], [9.396, 4.462, 7.132], [3.456, 2.32, 12.484], [4.256, 1.361, 10.435], [6.806, 7.455, 6.526], [1.114, 6.364, 7.42], [6.284, 1.548, 8.906], [2.072, 2.208, 9.009], [2.573, 7.153, 5.391], [4.028, 4.717, 9.012], [5.128, 5.672, 8.36], [2.372, 3.751, 15.075], [10.444, 8.849, 9.429], [6.64, 1.864, 7.34], [7.368, 5.939, 6.27], [1.112, 9.99, 14.778], [10.13, 2.447, 12.427], [0.086, 4.658, 16.019], [0.617, 10.205, 13.281], [9.496, 8.738, 6.598], [3.752, 9.564, 5.943], [1.523, 3.654, 6.899], [3.39, 0.743, 12.928], [0.691, 1.488, 9.539], [4.232, 4.068, 10.479], [0.493, 5.216, 5.203], [8.212, 7.231, 12.328], [6.892, 3.44, 7.063], [3.076, 1.528, 16.952], [9.544, 8.254, 8.159], [1.056, 6.641, 5.828], [9.294, 8.839, 10.563], [0.655, 10.338, 9.544], [0.344, 2.216, 10.964], [3.296, 7.754, 7.807], [2.926, 1.389, 6.682], [8.011, 1.134, 6.943], [10.116, 0.951, 13.065], [4.544, 2.71, 11.293], [10.473, 7.84, 5.646], [5.292, 7.533, 5.91], [9.605, 1.288, 6.915], [10.063, 10.273, 6.533], [5.265, 0.479, 9.563], [0.107, 3.94, 6.195], [7.954, 8.522, 6.056], [10.096, 2.412, 5.806], [6.676, 6.749, 12.114], [3.42, 9.374, 20.544], [4.286, 3.851, 16.88], [1.95, 4.092, 22.98], [8.67, 0.591, 24.362], [6.052, 4.069, 20.507], [4.668, 7.596, 22.786], [3.423, 0.593, 24.371], [6.084, 2.342, 23.261], [6.019, 9.338, 21.102], [4.676, 7.662, 20.641], [1.747, 9.655, 19.314], [9.921, 4.095, 22.776], [0.949, 2.907, 21.035], [9.92, 0.594, 22.78], [4.719, 2.346, 24.738], [3.932, 3.827, 19.464], [4.669, 0.597, 22.784], [0.837, 5.843, 23.262], [9.849, 5.737, 18.863], [7.839, 4.257, 14.834], [5.816, 2.211, 21.163], [9.918, 7.594, 22.777], [1.949, 7.595, 22.982], [3.166, 9.476, 17.807], [9.967, 2.346, 24.736], [7.527, 9.344, 24.786], [7.527, 5.839, 24.791], [7.25, 0.716, 15.734], [6.084, 9.343, 23.264], [3.49, 1.384, 19.566], [6.318, 3.562, 18.603], [2.277, 2.343, 24.797], [10.147, 7.577, 20.546], [4.936, 2.197, 18.194], [8.014, 4.286, 20.484], [2.278, 9.344, 24.796], [0.758, 9.153, 21.031], [3.422, 7.593, 24.373], [7.199, 0.593, 22.97], [4.669, 4.1, 22.786], [1.949, 0.593, 22.983], [3.406, 6.73, 19.495], [0.836, 2.343, 23.265], [3.536, 8.947, 15.431], [4.803, 8.466, 17.024], [5.773, 5.98, 21.072], [9.968, 9.339, 24.736], [8.673, 7.589, 24.363], [3.576, 5.413, 18.051], [7.526, 2.34, 24.785], [4.79, 0.436, 20.741], [7.292, 9.328, 19.23], [0.836, 9.342, 23.265], [9.921, 4.244, 20.49], [7.199, 4.093, 22.971], [8.328, 1.909, 16.942], [10.109, 7.215, 16.252], [8.355, 8.26, 20.443], [7.196, 7.591, 22.978], [3.422, 4.093, 24.372], [9.968, 5.84, 24.733], [8.672, 4.09, 24.361], [0.484, 5.836, 21.155], [5.961, 0.549, 19.0], [4.719, 5.844, 24.748], [0.405, 3.328, 13.582], [2.276, 5.844, 24.792], [1.986, 2.764, 19.42], [0.734, 10.141, 17.188], [5.639, 8.178, 18.885], [4.721, 9.346, 24.742], [6.082, 5.841, 23.269], [0.998, 1.0, 19.119], [4.06, 6.112, 14.276], [4.8, 10.434, 12.796], [3.999, 2.719, 15.379], [8.881, 9.92, 15.691], [10.108, 2.996, 18.745], [0.503, 8.066, 18.663], [0.46, 2.102, 16.075], [8.062, 8.085, 17.76], [7.116, 3.453, 13.375], [2.442, 10.336, 16.11], [5.133, 3.61, 14.265], [8.696, 3.148, 12.287], [9.008, 10.367, 18.437], [7.604, 5.192, 17.073], [2.278, 6.488, 16.853], [6.202, 9.584, 16.317], [9.591, 8.867, 17.025], [1.714, 4.49, 18.297], [6.02, 2.81, 11.818], [10.001, 1.47, 17.678], [0.56, 5.938, 17.356], [4.95, 6.491, 16.738], [5.526, 1.732, 16.284], [3.259, 0.996, 14.561]]}, "structure_after_r2SCAN": {"cell_angstrom": [10.5, 10.5, 30.0], "elements": "Si Si O O Si O Si O Si Si O O O O O O Si O O Si O O Si O O O O O Si O O O O Si O O Si Si O O Si O Si Si O O Si Si O O O O O O Si O O O O O O O Si O O Si O Si Si O O Si O O O Hf Hf O Hf Hf O Hf Hf O O O O O O Hf O O O O O O O O O Hf Hf O O O Hf Hf O O O Hf O O O O Hf O Hf O O Hf Hf O Hf Hf Hf Hf O O O O O Hf O Hf O O O O O Hf O O O Hf O Ba O Ta O O O O O Ta Ta O O O Ba O O Ta O O Ta Ta O O O", "tags": "1010111100011110001000011011000000011001111000111010100111000110000100011122122211121221221112212221211211121222212111221211212111222211212111221111111111111111111111111", "positions_angstrom": [[1.018, 3.454, 15.199], [3.743, 7.962, 6.243], [10.286, 8.94, 12.959], [6.683, 7.696, 8.138], [8.909, 8.722, 12.12], [1.235, 7.833, 9.576], [6.062, 9.553, 12.1], [2.727, 5.645, 9.307], [7.82, 4.75, 7.296], [2.595, 2.684, 7.572], [5.491, 1.182, 6.409], [2.165, 10.452, 12.53], [6.389, 5.441, 12.96], [7.319, 1.657, 14.203], [5.925, 9.802, 10.493], [7.615, 5.301, 8.814], [2.109, 6.927, 8.552], [10.08, 1.79, 8.409], [6.315, 6.666, 10.577], [6.416, 6.373, 9.022], [4.412, 10.348, 8.371], [3.906, 3.559, 7.892], [4.159, 0.345, 6.835], [7.66, 9.752, 12.441], [5.76, 8.01, 12.615], [9.396, 4.462, 7.132], [3.528, 2.333, 12.5], [4.321, 1.375, 10.461], [6.806, 7.455, 6.526], [1.114, 6.364, 7.42], [6.284, 1.548, 8.906], [2.072, 2.208, 9.009], [2.573, 7.153, 5.391], [4.028, 4.717, 9.012], [5.128, 5.672, 8.36], [2.623, 3.759, 15.133], [10.463, 8.847, 9.423], [6.64, 1.864, 7.34], [7.368, 5.939, 6.27], [1.355, 9.813, 14.852], [10.264, 2.413, 12.531], [0.375, 4.713, 16.064], [0.768, 10.163, 13.4], [9.496, 8.738, 6.598], [3.752, 9.564, 5.943], [1.523, 3.654, 6.899], [3.508, 0.77, 12.976], [0.694, 1.482, 9.55], [4.305, 4.058, 10.461], [0.493, 5.216, 5.203], [8.283, 7.238, 12.352], [6.892, 3.44, 7.063], [3.387, 1.376, 16.961], [9.544, 8.254, 8.159], [1.056, 6.641, 5.828], [9.354, 8.826, 10.583], [0.672, 10.334, 9.515], [0.379, 2.142, 11.017], [3.296, 7.754, 7.807], [2.926, 1.389, 6.682], [8.011, 1.134, 6.943], [10.314, 0.959, 13.26], [4.622, 2.725, 11.323], [10.473, 7.84, 5.646], [5.292, 7.533, 5.91], [9.605, 1.288, 6.915], [10.063, 10.273, 6.533], [5.282, 0.467, 9.567], [0.107, 3.94, 6.195], [7.954, 8.522, 6.056], [10.096, 2.412, 5.806], [6.742, 6.742, 12.133], [3.819, 9.682, 20.698], [4.352, 3.829, 17.142], [2.336, 4.418, 23.191], [9.056, 0.917, 24.573], [6.435, 4.408, 20.738], [5.055, 7.923, 22.998], [3.809, 0.919, 24.583], [6.47, 2.669, 23.472], [6.386, 9.626, 21.308], [5.017, 7.952, 20.845], [2.131, 9.867, 19.478], [10.307, 4.422, 22.987], [1.326, 3.144, 21.246], [10.306, 0.92, 22.991], [5.105, 2.673, 24.949], [4.354, 4.121, 19.767], [5.055, 0.923, 22.995], [1.223, 6.169, 23.473], [10.214, 5.817, 18.889], [7.943, 4.326, 14.884], [6.2, 2.536, 21.353], [10.304, 7.921, 22.988], [2.336, 7.921, 23.193], [3.442, 9.461, 17.928], [10.354, 2.672, 24.947], [7.914, 9.67, 24.997], [7.913, 6.165, 25.002], [7.564, 0.833, 15.935], [6.47, 9.669, 23.475], [3.978, 1.665, 19.659], [6.67, 4.002, 18.762], [2.663, 2.67, 25.008], [10.521, 7.944, 20.83], [5.477, 2.487, 18.412], [8.409, 4.555, 20.688], [2.664, 9.67, 25.007], [1.175, 9.49, 21.264], [3.808, 7.92, 24.585], [7.585, 0.919, 23.181], [5.055, 4.427, 22.997], [2.335, 0.92, 23.195], [3.793, 6.979, 19.656], [1.223, 2.669, 23.476], [3.913, 8.894, 15.562], [5.136, 8.548, 17.24], [6.163, 6.309, 21.298], [10.355, 9.666, 24.947], [9.059, 7.916, 24.574], [3.968, 5.569, 18.297], [7.912, 2.667, 24.996], [5.211, 0.736, 20.945], [7.665, 9.563, 19.423], [1.222, 9.669, 23.476], [10.307, 4.51, 20.633], [7.586, 4.42, 23.182], [8.659, 2.038, 17.11], [10.521, 7.347, 16.484], [8.718, 8.563, 20.682], [7.582, 7.917, 23.189], [3.808, 4.419, 24.584], [10.354, 6.167, 24.944], [9.058, 4.417, 24.572], [0.798, 6.143, 21.313], [6.458, 0.84, 19.248], [5.105, 6.17, 24.959], [0.58, 3.34, 13.642], [2.662, 6.17, 25.004], [2.411, 2.974, 19.674], [1.07, 10.299, 17.318], [5.994, 8.429, 19.099], [5.107, 9.672, 24.953], [6.468, 6.167, 23.48], [1.468, 1.229, 19.223], [4.245, 6.179, 14.508], [4.911, 10.458, 12.794], [4.186, 2.678, 15.61], [9.175, 10.008, 15.904], [10.43, 3.133, 18.935], [0.8, 8.365, 18.945], [0.732, 2.18, 16.168], [8.422, 8.25, 17.994], [7.217, 3.434, 13.481], [2.727, 10.261, 16.166], [5.309, 3.523, 14.434], [8.82, 3.096, 12.412], [9.403, 10.548, 18.634], [7.988, 5.456, 17.106], [2.656, 6.5, 16.978], [6.5, 9.745, 16.59], [9.959, 9.0, 17.247], [2.072, 4.642, 18.565], [6.083, 2.839, 11.909], [10.352, 1.632, 17.848], [0.921, 5.916, 17.424], [5.349, 6.551, 16.998], [5.876, 1.914, 16.52], [3.445, 0.997, 14.611]]}, "run_times": ["melt and quench of 2 cells with the learned potential PET-MAD, 64 runs (169 atoms): 2,035 to 5,130 s each on 4 vCPUs (AMD EPYC, Intel Xeon).", "r²SCAN relaxation, 128 runs (169 atoms): 124 to 1,449 s each on 16 vCPUs (AMD EPYC, Intel Xeon).", "HSE06 single point, 4 runs (169 atoms): 440 to 736 s each on 16 vCPUs (AMD EPYC, Intel Xeon)."]}